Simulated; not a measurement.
{"formula": "Mg2P2Se6", "space_group": "R-3", "property": "Seebeck coefficient against doping and temperature", "of": {"carriers": "holes"}, "method": {"name": "Boltzmann equation at a constant relaxation time, on HSE06's bands with spin–orbit coupling, as our own script fitted them to its levels and r²SCAN's", "program": "The DFT code and BoltzTraP2 26.3.1"}, "notes": ["BoltzTraP2 interpolated the bands from 282 k-points that symmetry leaves distinct, and misses further points near the edges by about 1 meV.", "Each mass is that of one parabolic band with as many holes and the same conductivity or Seebeck coefficient.", "While one sign of carrier conducts, the coefficient depends on how the relaxation time changes with energy, and not on its length. The second set of values has scattering in proportion to the density of states, which in doped crystals missed measurements by more, nearly always falling short, and sometimes had the wrong sign.", "The highest power factor is sought among the dopings of 10¹⁷ to 10²¹ per cm³ that give the coefficient the carriers' own sign, and leave the Fermi level within 0.5 eV of the gap.", "Doping only moves the Fermi level in the static crystal's bands, which is crude at 10²¹ per cm³. Phonon drag and polarons are left out, and whether the crystal can be so doped or so heated isn't calculated.", "The remaining notes are on the crystal's structure and ground state.", "The gap in r²SCAN+rVV10 is typically 20 to 30% too narrow, by our tests."], "caution": "Some of these results are doubtful; see the notes after them.", "structure": {"cell": {"a": 6.394, "c": 20.234}, "sites": [["Mg", "6c", 0, 0, 0.1678], ["P", "6c", 0, 0, 0.4451], ["Se", "18f", 0.0016, 0.3384, 0.2514]], "relaxed_in": "r²SCAN+rVV10", "starting_structure": "a measured one from the Crystallography Open Database"}, "values": {"net_doping_per_cm3": [1e+18, 1e+19, 1e+20, 1e+21], "seebeck_coefficient_microvolt_per_K": {"300 K": [621, 423, 225, 52], "600 K": [685, 486, 288, 103], "900 K": [728, 530, 332, 143]}, "seebeck_coefficient_with_scattering_by_density_of_states_microvolt_per_K": {"300 K": [605, 406, 208, 18], "600 K": [654, 456, 257, 57], "900 K": [689, 490, 292, 93]}, "seebeck_coefficient_by_axis_microvolt_per_K": {"a": {"300 K": [621, 422, 225, 50], "600 K": [683, 485, 287, 99], "900 K": [725, 527, 329, 138]}, "c": {"300 K": [711, 514, 320, 174], "600 K": [858, 659, 461, 254], "900 K": [884, 686, 487, 278]}}, "conductivity_over_relaxation_time_1e18_per_ohm_m_s": {"300 K": [0.029, 0.29, 2.8, 22], "600 K": [0.023, 0.23, 2.3, 18], "900 K": [0.018, 0.17, 1.7, 14]}, "conductivity_over_relaxation_time_by_axis_1e18_per_ohm_m_s": {"a": {"300 K": [0.043, 0.43, 4.2, 32], "600 K": [0.034, 0.34, 3.3, 26], "900 K": [0.026, 0.26, 2.5, 20]}, "c": {"300 K": [0.00026, 0.0026, 0.028, 0.64], "600 K": [0.00065, 0.0065, 0.068, 1.1], "900 K": [0.0011, 0.011, 0.11, 1.4]}}, "fermi_level_below_the_valence_band_top_eV": {"300 K": [-0.14, -0.08, -0.01, 0.11], "600 K": [-0.32, -0.2, -0.07, 0.09], "900 K": [-0.52, -0.34, -0.16, 0.05]}, "conductivity_mass_in_electron_masses": {"300 K": [0.97, 0.98, 0.99, 1.3], "600 K": [1.2, 1.2, 1.2, 1.6], "900 K": [1.6, 1.6, 1.6, 2.0]}, "seebeck_mass_in_electron_masses": {"300 K": [2.7, 2.7, 2.6, 1.7], "600 K": [2.2, 2.2, 2.2, 1.9], "900 K": [2.1, 2.1, 2.0, 1.9]}, "highest_power_factor_over_relaxation_time_1e10_W_per_m_K2_s": {"300 K": 15, "600 K": 25, "900 K": 31}, "doping_at_that_power_factor_per_cm3": {"300 K": 2e+20, "600 K": 4e+20, "900 K": 6e+20}, "seebeck_coefficient_at_that_power_factor_microvolt_per_K": {"300 K": 173, "600 K": 182, "900 K": 185}, "gap_of_these_bands_eV": 2.99}, "ground_state": {"method": "r²SCAN+rVV10", "program": "dft", "energy_above_hull_meV_per_atom": 0, "magnetic_order": "none"}, "notes_on_the_results": {"notes": ["The bands are r²SCAN's, corrected by a fit to HSE06's own levels at 34 k-points. Near the edges the fit misses a point that is left out of it by about 2 meV, on average.", "The bands have a gap of 2.99 eV, against a gap of 2.46 eV in r²SCAN with spin–orbit coupling.", "Within 0.3 eV of their top, the valence bands have maxima at a point near k = (0.33, 0.33, 0.38) (2 valleys) and at a point near k = (0, 0, 0.58) (2 valleys, 0.20 eV lower). Here k is in the reciprocal axes of the conventional cell. Valleys with a barrier of under 15 meV between them count as one.", "The values without an axis are for grains of all orientations side by side. It can conduct under 5% as well along c as it does at best, so the coefficient there is of little use."], "on_the_method": {"known_error": "In our only tests with gaps over 1 eV in r²SCAN, on three oxides and TiCoSb, whose gaps reach 2.2 eV, it fell short of all 14 measured coefficients, typically by a third."}}, "run_times": {"this_property": ["r²SCAN single point, 2 runs (10 atoms): 6 s (50 k-points) and 24 s (196 k-points) on 4 vCPUs (Intel Xeon).", "r²SCAN single point with band energies, 3 runs (10 atoms, 50 k-points): from 7 s (bands at 45 k-points) to 22 s (bands at 65 k-points) on 4 vCPUs (Intel Xeon), summing to 38 s.", "r²SCAN+SOC single point with band energies, 7 runs (10 atoms, 50 k-points): from 8 s (bands at 4 k-points) to 34 s (bands at 116 k-points) on 16 vCPUs (AMD EPYC), summing to 2.0 min.", "Gaussian-process model of a hybrid's correction to the bands, 3 runs: 1 s each on 4 vCPUs (Intel Xeon), summing to 3 s.", "HSE06+SOC single point with band energies, 2 runs (10 atoms, 16 k-points, light settings): 1.9 min (bands at 12 k-points) and 2.4 min (bands at 18 k-points) on 16 vCPUs (AMD EPYC).", "BoltzTraP2, band interpolation and Boltzmann transport (10 atoms, 9 bands, 282 irreducible k-points): 5 s on 4 vCPUs (Intel Xeon).", "BoltzTraP2, band interpolation and search for valleys (10 atoms, 9 bands, 282 irreducible k-points): 3 s on 4 vCPUs (Intel Xeon).", "Together these used 1.8 vCPU-hours."]}}